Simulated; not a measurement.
{"formula": "Na3Y3US8", "space_group": "R-3m", "property": "magnetic ground state among collinear orders", "method": {"name": "r²SCAN", "program": "dft", "known_error": "On compounds of Ce, Yb and the actinides in our tests, it told rightly whether a magnet has a net moment or is an antiferromagnet in 29 of 41, and gave moments to 30 of 43 that have no magnetic order. Its competing phases and elements may have used any of our builds. Put on one zero, their energies agreed within 0.13 meV per atom in nine of ten, but about one magnetic run in fifty ended in another state."}, "notes": ["The moments are spins alone, and a site's is that within a sphere whose radius is about 0.4 of its atom's shortest bond.", "The values with spin–orbit coupling rest on a further run, with no atom moved and the spins started along c. All the others leave it out. A small change in an actinide's spin doesn't show that the coupling matters little.", "A partly filled 5f shell has several states in r²SCAN, and a calculation can end in one that is up to 0.1 eV per atom above the lowest, with another gap and another ranking of the magnetic orders.", "The moments on uranium are the spins alone, without the orbital moment, which opposes the spin and is usually as large or larger. The real moments on uranium, and their order, may be quite different, or they may vanish.", "The fillings of the 5f orbitals in these states weren't compared, so some of the difference between them may not be a coupling of the spins.", "r²SCAN puts the filled 5f levels of uranium too high and the empty ones too low, so the real gap may be much wider than r²SCAN's."], "caution": "Some of these results are doubtful; see the notes after them.", "values": {"magnetic_order": "antiferromagnetic", "kind_of_order_is_decided_in_this_method": true, "net_moment_μB_per_formula_unit": 0.0, "site_moments_μB": {"U": [1.9, -1.9]}, "with_spin_orbit": {"sizes_of_spin_moments_μB": {"U": 1.77}}, "without_it_on_the_same_k_points": {"sizes_of_spin_moments_μB": {"U": 1.9}}, "list_of_orders_from_another_structure_or_filling": [{"order": "the ground state's order (spins opposed in half of the U–U pairs at 7.98 Å and none at 8.08 Å)", "energy_meV_per_magnetic_atom": -81}, {"order": "spins opposed in all of the U–U pairs at 7.98 Å and none at 8.08 Å", "energy_meV_per_magnetic_atom": -11.9}, {"order": "spins opposed in none of the U–U pairs at 7.98 Å and all at 8.08 Å", "energy_meV_per_magnetic_atom": -0.1}, {"order": "parallel spins", "energy_meV_per_magnetic_atom": 0}]}, "structure": {"cell": {"a": 7.991, "c": 19.887}, "sites": [["Na", "9d", 0.5, 0, 0.5], ["Y", "9e", 0.5, 0, 0], ["U", "3a", 0, 0, 0], ["S", "6c", 0, 0, 0.2574], ["S", "18h", 0.1648, 0.8352, 0.0742]], "relaxed_in": "r²SCAN", "starting_structure": "a calculated one from the Alexandria database"}, "ground_state": {"method": "r²SCAN", "program": "dft", "energy_above_hull_meV_per_atom": 18}, "notes_on_the_results": {"notes": ["By their coarse meshes of k-points, the list's energies can be several meV off.", "The runs in the list of orders had another structure, spin state or filling of the orbitals than the ground state, so their energies don't measure the coupling of its spins.", "Spins are opposed in 2/3 of the U–U pairs at 7.99 Å and in 1/3 at 8.08 Å. The spins form alternating (101) layers, 6.5 Å apart. With its spins parallel, the net moment is 2.00 μB per formula unit, which counts the spin outside the spheres too.", "This is the lowest state found from 12 collinear starts. The list's distances and energies, per U, are from rougher runs with fewer k-points, on one structure close to the final one. With the two compared states relaxed and with the full k-points, this state lies 25 meV per U below parallel spins. The list leaves out further states, from +47 up.", "Parallel spins gain 98 meV per U on leaving the crystal's symmetry, under which the electrons share a degenerate level's orbitals equally. That comes from filling some of those orbitals rather than others, together with the distortion, and mostly from the filling if the atoms hardly move. The comparison of the orders allows for it.", "Spin–orbit coupling, which the search of orders leaves out, splits an f shell's levels by itself, so the real crystal may gain nothing by distorting."]}}